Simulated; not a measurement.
{"formula": "Ba3InSb3", "space_group": "Pnma", "property": "Mössbauer parameters", "of": {"nucleus": "121Sb"}, "method": {"name": "r²SCAN+rVV10", "program": "dft", "known_error": "In our tests its isomer shifts missed 16 measured ones by 0.5 mm/s on average, and its quadrupole couplings missed 83 measured ones of various elements, three of them Sb's, by 10% in the median."}, "notes": ["The parameters are for atoms at rest. Velocities are for the γ ray of 37.13 keV. The coupling is eQVzz, for the ground level's tabulated quadrupole moment Q of −543 mb (Stone, IAEA, INDC(NDS)-0833, 2021). A site's number counts its element's sites in the structure's order.", "The isomer shift is against InSb, from the density at the nucleus by a straight line that is fitted to the measured shifts of 16 sites. In our tests that line put InSb itself at +0.47 mm/s, and not at zero. How well it ranks similar crystals hasn't been tested.", "Spin–orbit coupling is left out, which can move the gradients at and beside In and Sb. In our tests it moved some heavy elements' by next to nothing, and Bi's in Bi₂Se₃ by over half.", "Where the asymmetry is near 1, the signs and Vzz's axis say little.", "The remaining notes are on the crystal's structure and ground state.", "The ground state's band edges weren't searched for again with spin–orbit coupling, so its gap with that may be too wide. The ground state's two gaps alone don't show whether spin–orbit coupling has inverted the bands.", "With spin–orbit coupling a gap in r²SCAN+rVV10 is usually too narrow, unless the bands are inverted, so it needn't be nearer the real one than the gap without."], "caution": "The crystal's structure or ground state is in some doubt; see the notes after the results.", "structure": {"cell": {"a": 14.439, "b": 4.921, "c": 15.364}, "sites": [["Ba", "4c", 0.069, 0.25, 0.1106], ["Ba", "4c", 0.2741, 0.25, 0.2863], ["Ba", "4c", 0.3578, 0.25, 0.9941], ["In", "4c", 0.0638, 0.25, 0.7021], ["Sb", "4c", 0.0376, 0.25, 0.3488], ["Sb", "4c", 0.102, 0.25, 0.8873], ["Sb", "4c", 0.2449, 0.25, 0.6197]], "relaxed_in": "r²SCAN+rVV10", "starting_structure": "a guess, made by putting other elements into another crystal's structure, and relaxing or resizing it with learned potentials"}, "values": {"sites": {"Sb1": {"isomer_shift_mm_per_s": 0.61, "quadrupole_coupling_mm_per_s": 11.5, "Vzz_1e21_V_per_m2": -26.2, "asymmetry": 0.81, "Vzz_axis": "at 89° to its shortest bond (to In)"}, "Sb2": {"isomer_shift_mm_per_s": 0.64, "quadrupole_coupling_mm_per_s": -14.05, "Vzz_1e21_V_per_m2": 32.0, "asymmetry": 0.25, "Vzz_axis": "towards a neighbouring In"}, "Sb3": {"isomer_shift_mm_per_s": 0.63, "quadrupole_coupling_mm_per_s": -12.77, "Vzz_1e21_V_per_m2": 29.1, "asymmetry": 0.06, "Vzz_axis": "towards a neighbouring In"}}, "mean_isomer_shift_mm_per_s": 0.63}, "ground_state": {"method": "r²SCAN+rVV10", "program": "dft", "energy_above_hull_meV_per_atom": 0, "magnetic_order": "none"}, "notes_on_the_results": {"notes": ["By Löwdin's projections, Sb1's valence shell holds 1.53 s and 3.80 p electrons, of which the p orbital along the axis of Vzz holds 1.45 electrons, and the two across it 1.18 each on average; Sb2's valence shell holds 1.53 s and 3.87 p electrons, of which the p orbital along the axis of Vzz holds 1.08 electrons, and the two across it 1.40 each on average; Sb3's valence shell holds 1.54 s and 3.86 p electrons, of which the p orbital along the axis of Vzz holds 1.08 electrons, and the two across it 1.39 each on average. These counts move charge from anions to cations, so they compare only between sites with like neighbours, and to about 0.03 electron. In our tests such counts followed large changes of a gradient, but not always those of about 10%. In a few test crystals an s electron was worth about −19 mm/s of shift, and a p electron +1.", "The remaining notes are on the crystal's structure and ground state.", "In r²SCAN+rVV10, a gap as narrow as this crystal's is often half the real one, or less."]}, "run_times": {"this_property": ["r²SCAN+rVV10 single point with electric field gradients (28 atoms, 40 k-points): 35 s on 16 vCPUs (Intel Xeon).", "r²SCAN+rVV10 single point (28 atoms, 40 k-points): 58 s on 16 vCPUs (AMD EPYC).", "Together these used 25 vCPU-minutes."]}}